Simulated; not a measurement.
{"material": "amorphous SiO₂/largely crystalline HfO₂ with an oxide layer of 50% La and 50% Na, at 10.9×10¹⁴ cations/cm²", "family": "thinner and thicker dipole layers between amorphous silica and largely crystalline hafnia", "design": {"dopant": "Na", "codopant": "La", "share": 50, "cations": 12}, "added_cations_1e14_per_cm2": {"La": 5.44, "Na": 5.44}, "method": "Learned potentials made this structure. NEP89 quenched the two films, and PET-MAD relaxed them, and then, with every mass set to 25 u, melted the middle of the stack at 5000 K, held it at 3200 K for 4.5 ps, cooled it to 1400 K in 9 ps and then to 100 K, and relaxed it. r²SCAN at 500 eV (PAW, Γ point, dipole correction) then relaxed it for up to 12 steps, towards 0.12 eV/Å. Atoms tagged 0 stayed where the potentials put them, and those tagged 2 moved as one body. The undoped stacks' and crystalline oxides' values were calculated beforehand in the DFT code, with the same PAW files. A threshold shift is the vacuum step of a blank, which is the same stack with a layer of HfO₂, less this stack's. The blank's layer has as many cations as this one. What HSE06 adds to the blank is taken from a blank with eight. No cell was tested for whether bonds still join the silica to the hafnia.", "check_against_measurements": "At this dose the method failed its check. With La, Al and Y, mean shifts from the blank were 0.37 V off, where predicting no shift gives 0.29, though the three came out in the measured order. From the stack with no layer, which wasn't the check's zero, they were 0.20 V off. The measured values were interpolated or scaled from other doses, and the other elements and quantities are unchecked at this one. Measured with La alone, in other stacks: −55 mV for each 10¹⁴/cm² (Suarez-Segovia et al., IEEE Electron Device Letters), and −0.35 V from a cap of unknown dose (Sato et al., VLSI Symposium 2008). No measured shift was compared for Na.", "limits": "There is no silicon channel, gate metal or fixed charge, and the layer was put at the interface by hand. The potentials have no explicit long-range electrostatics. PET-MAD's energies favour large dipoles more than r²SCAN's do, so it probably exaggerates differences between layers. The slab's free faces can set its gap. The melt's height is fixed by an assumed volume for each oxide, which the added thickness mostly repeats.", "note": "This is one small glass. Its step scatters from glass to glass by 0.6 to 1.2 V, depending on the layer, so only the mean of many is a prediction. A state's shares are as the DFT code divides it among the atoms, and another division would give other shares.", "zero_of_the_shifts": "The blank only adds HfO₂ to HfO₂, which should shift nothing, yet its vacuum step lies 0.41 ± 0.05 V from that of the stack with no layer, for an unknown cause. So the zero of these shifts is unsure by about that much, and those from the blank were mostly more negative than the measured ones.", "threshold_shift_of_all_cells_V": {"mean": -1.613, "standard_error": 0.081, "cells": 126, "mean_from_the_stack_with_no_layer": -1.198}, "r2SCAN": {"vacuum_step_hafnia_less_silica_eV": -0.53, "slab_gap_eV": 4.136, "highest_filled_state_shares": {"Si": 0.0, "O": 0.93, "Hf": 0.02, "La": 0.05, "Na": 0.0}, "lowest_empty_state_shares": {"Si": 0.0, "O": 0.4, "Hf": 0.6, "La": 0.0, "Na": 0.0}, "threshold_shift_V": -0.923, "largest_force_left_eV_per_angstrom": 0.142, "dopants": {"La": {"effective_coordination_number": 5.19, "oxygen_bond_angstrom": 2.422, "share_of_its_oxygens_on_Si": 0.36, "share_of_its_oxygens_on_Hf": 0.6}, "Na": {"effective_coordination_number": 4.0, "oxygen_bond_angstrom": 2.368, "share_of_its_oxygens_on_Si": 0.59, "share_of_its_oxygens_on_Hf": 0.44}}, "Si_O_Si_bridges": 43, "oxygens_on_one_Si": 10, "O_O_bonds": 0}, "structure_from_the_learned_potentials": {"cell_angstrom": [10.5, 10.5, 30.0], "elements": "Si O Si O O O O O O Si O O Si O O O Si O O O Si O O O Si O O O O O Si O Si Si Si Si Si Si O O O O O Si Si O O O Si O O Si O Si Si O O Si O Si O O O O Si O O O O O Si O O O O Hf O O O O Hf O O Hf O Hf Hf O O O O O Hf O Hf O Hf O Hf Hf Hf O Hf O Hf O Hf O Hf O O Hf O O Hf O Hf O O O O O O Hf Hf Hf Hf O O O O Hf O O O O O O O O O Hf O O La O O O O Na La Na O Na O La Na La O Na La La O O O O O Na", "tags": "110101100111101110000000111110101111000111001001001010011001101110010001122221121222121211112112111212122211222112112211121112211222222211112212111111111111111111111111", "positions_angstrom": [[9.044, 3.45, 14.167], [7.653, 1.131, 12.425], [9.562, 9.841, 6.655], [0.342, 7.894, 12.027], [8.583, 8.67, 6.047], [0.001, 3.518, 13.355], [3.749, 3.075, 10.883], [3.155, 3.699, 8.21], [9.185, 4.072, 5.95], [3.56, 4.62, 11.414], [3.001, 0.823, 9.873], [9.626, 10.16, 11.503], [8.371, 7.261, 9.367], [2.905, 9.26, 7.943], [3.742, 8.979, 10.551], [6.573, 2.95, 10.732], [2.745, 9.73, 9.535], [1.441, 1.63, 7.646], [7.373, 2.01, 6.13], [2.531, 6.176, 7.66], [7.741, 3.559, 6.581], [5.068, 5.57, 7.94], [2.299, 7.861, 5.72], [6.284, 1.317, 8.401], [2.507, 2.066, 10.751], [1.308, 2.882, 9.94], [9.626, 8.278, 9.63], [5.471, 2.411, 13.316], [7.09, 9.65, 10.895], [8.574, 0.166, 7.672], [6.97, 8.284, 11.821], [7.752, 3.458, 8.237], [4.111, 8.474, 12.072], [7.207, 2.34, 9.331], [6.769, 2.528, 12.406], [8.187, 0.314, 11.13], [7.122, 0.737, 7.145], [2.515, 6.272, 6.043], [0.587, 4.054, 7.666], [4.536, 9.543, 13.221], [7.554, 8.474, 13.298], [3.433, 5.553, 10.068], [2.121, 0.061, 5.742], [1.067, 1.28, 6.077], [1.454, 8.042, 13.311], [4.037, 5.784, 5.566], [10.129, 0.573, 5.743], [1.254, 9.514, 10.074], [3.575, 5.255, 8.494], [0.416, 9.106, 7.167], [7.87, 3.602, 12.99], [7.108, 8.424, 6.746], [8.91, 4.786, 15.046], [5.492, 5.781, 6.38], [1.964, 9.177, 6.617], [7.735, 7.166, 10.915], [5.476, 7.644, 11.82], [1.657, 3.068, 8.382], [7.347, 8.009, 8.306], [1.577, 3.321, 13.132], [8.742, 5.798, 9.009], [6.373, 9.893, 6.587], [2.906, 7.551, 12.654], [2.519, 3.125, 14.403], [10.475, 8.921, 10.825], [0.985, 2.749, 5.368], [1.237, 5.369, 5.494], [8.397, 1.404, 9.949], [6.233, 7.219, 6.114], [6.572, 4.59, 6.054], [0.334, 4.105, 6.065], [1.548, 9.61, 13.669], [2.601, 1.341, 18.617], [2.374, 8.439, 22.812], [0.612, 3.506, 24.627], [4.123, 7.325, 23.098], [5.869, 5.919, 22.613], [0.608, 1.803, 20.945], [4.095, 4.907, 19.634], [7.628, 0.699, 24.564], [5.801, 5.576, 20.372], [4.119, 3.51, 24.625], [0.618, 0.697, 24.569], [4.117, 2.074, 23.1], [7.072, 8.573, 17.834], [0.623, 7.322, 23.105], [9.394, 0.448, 20.563], [7.615, 3.508, 24.623], [0.494, 9.793, 20.6], [6.182, 5.97, 18.338], [7.837, 1.976, 21.017], [2.682, 9.378, 19.409], [9.366, 4.658, 24.2], [5.223, 10.189, 19.253], [5.982, 1.136, 20.384], [2.362, 0.662, 22.615], [9.279, 6.129, 20.492], [7.548, 10.021, 20.429], [6.419, 8.539, 19.645], [2.365, 4.657, 24.2], [2.249, 0.633, 20.453], [5.867, 3.19, 22.805], [3.954, 6.415, 18.073], [4.116, 5.949, 24.566], [0.613, 2.072, 23.098], [4.13, 8.758, 24.627], [8.532, 3.262, 19.411], [9.498, 7.442, 18.983], [5.868, 4.659, 24.194], [7.623, 8.758, 24.625], [5.874, 8.442, 22.803], [7.4, 5.364, 16.555], [8.239, 9.917, 15.905], [9.366, 5.918, 22.619], [0.977, 8.228, 19.324], [0.568, 7.029, 20.991], [9.376, 9.91, 24.196], [9.377, 8.44, 22.811], [9.279, 1.39, 18.776], [8.314, 3.844, 17.579], [10.088, 4.479, 19.772], [0.628, 8.755, 24.632], [6.242, 3.749, 15.97], [8.972, 8.594, 17.229], [3.712, 10.144, 17.661], [7.619, 2.074, 23.094], [5.876, 9.907, 24.195], [4.258, 8.247, 17.227], [0.941, 3.521, 16.951], [5.871, 0.665, 22.613], [7.614, 5.951, 24.572], [7.623, 7.325, 23.099], [4.12, 0.699, 24.568], [2.364, 3.186, 22.815], [9.372, 0.665, 22.608], [2.36, 5.914, 22.617], [4.853, 7.382, 20.276], [6.128, 6.401, 15.358], [4.082, 1.68, 20.965], [7.602, 4.691, 20.489], [0.617, 5.947, 24.577], [2.375, 9.908, 24.2], [7.482, 7.215, 20.911], [9.366, 3.192, 22.806], [3.287, 0.691, 14.214], [8.907, 6.873, 16.343], [2.415, 0.164, 16.232], [6.386, 2.332, 18.876], [3.463, 5.294, 16.582], [3.988, 3.142, 18.252], [7.137, 1.722, 16.603], [10.385, 4.891, 10.025], [1.863, 1.891, 12.244], [9.28, 10.419, 13.913], [9.008, 2.084, 15.028], [0.842, 5.568, 16.411], [6.464, 5.335, 10.635], [4.667, 4.606, 14.589], [0.953, 7.006, 14.433], [1.904, 4.841, 20.575], [0.602, 1.427, 17.057], [6.134, 8.707, 15.319], [0.241, 9.374, 17.772], [5.134, 0.326, 16.283], [4.785, 5.046, 12.291], [2.1, 4.567, 12.19], [1.964, 6.705, 18.402], [9.142, 6.812, 13.869]]}, "structure_after_r2SCAN": {"cell_angstrom": [10.5, 10.5, 30.0], "elements": "Si O Si O O O O O O Si O O Si O O O Si O O O Si O O O Si O O O O O Si O Si Si Si Si Si Si O O O O O Si Si O O O Si O O Si O Si Si O O Si O Si O O O O Si O O O O O Si O O O O Hf O O O O Hf O O Hf O Hf Hf O O O O O Hf O Hf O Hf O Hf Hf Hf O Hf O Hf O Hf O Hf O O Hf O O Hf O Hf O O O O O O Hf Hf Hf Hf O O O O Hf O O O O O O O O O Hf O O La O O O O Na La Na O Na O La Na La O Na La La O O O O O Na", "tags": "110101100111101110000000111110101111000111001001001010011001101110010001122221121222121211112112111212122211222112112211121112211222222211112212111111111111111111111111", "positions_angstrom": [[9.144, 3.814, 13.872], [7.602, 1.184, 12.354], [9.562, 9.841, 6.655], [0.476, 8.031, 11.988], [8.583, 8.67, 6.047], [-0.009, 3.794, 12.856], [3.805, 3.121, 10.815], [3.155, 3.699, 8.21], [9.185, 4.072, 5.95], [3.713, 4.652, 11.387], [3.067, 0.892, 9.818], [9.652, 10.244, 11.464], [8.473, 7.275, 9.286], [2.905, 9.26, 7.943], [3.732, 9.034, 10.508], [6.545, 2.999, 10.654], [2.757, 9.801, 9.504], [1.441, 1.63, 7.646], [7.373, 2.01, 6.13], [2.531, 6.176, 7.66], [7.741, 3.559, 6.581], [5.068, 5.57, 7.94], [2.299, 7.861, 5.72], [6.284, 1.317, 8.401], [2.559, 2.122, 10.705], [1.316, 2.907, 9.939], [9.67, 8.342, 9.602], [5.455, 2.519, 13.209], [7.154, 9.679, 10.718], [8.574, 0.166, 7.672], [7.03, 8.299, 11.63], [7.752, 3.458, 8.237], [4.213, 8.531, 11.991], [7.196, 2.343, 9.31], [6.762, 2.618, 12.314], [8.196, 0.353, 11.09], [7.122, 0.737, 7.145], [2.515, 6.272, 6.043], [0.587, 4.054, 7.666], [4.746, 9.618, 13.065], [7.644, 8.551, 13.068], [3.456, 5.578, 10.058], [2.121, 0.061, 5.742], [1.067, 1.28, 6.077], [1.603, 8.257, 13.261], [4.037, 5.784, 5.566], [10.129, 0.573, 5.743], [1.246, 9.68, 10.002], [3.575, 5.255, 8.494], [0.416, 9.106, 7.167], [7.888, 3.701, 12.794], [7.108, 8.424, 6.746], [8.996, 5.221, 14.612], [5.492, 5.781, 6.38], [1.964, 9.177, 6.617], [7.81, 7.13, 10.802], [5.532, 7.681, 11.601], [1.657, 3.068, 8.382], [7.347, 8.009, 8.306], [1.552, 3.406, 13.071], [8.869, 5.842, 8.835], [6.373, 9.893, 6.587], [3.035, 7.631, 12.658], [2.112, 3.036, 14.514], [10.523, 9.015, 10.782], [0.985, 2.749, 5.368], [1.237, 5.369, 5.494], [8.428, 1.475, 9.927], [6.233, 7.219, 6.114], [6.572, 4.59, 6.054], [0.334, 4.105, 6.065], [1.757, 9.846, 13.429], [2.993, 1.91, 18.194], [2.756, 9.213, 22.387], [0.992, 4.28, 24.202], [4.504, 8.1, 22.673], [6.25, 6.693, 22.188], [0.942, 2.527, 20.492], [4.468, 5.568, 19.33], [8.009, 1.473, 24.138], [6.188, 6.254, 19.979], [4.5, 4.284, 24.2], [0.999, 1.471, 24.144], [4.498, 2.849, 22.675], [7.523, 9.284, 17.729], [1.004, 8.097, 22.68], [9.728, 1.16, 20.148], [7.996, 4.282, 24.198], [0.827, 10.517, 20.149], [6.454, 6.552, 17.935], [8.229, 2.765, 20.59], [3.056, 10.008, 19.104], [9.747, 5.432, 23.775], [5.571, 10.935, 18.927], [6.337, 1.926, 20.0], [2.743, 1.436, 22.19], [9.665, 6.837, 20.067], [7.871, 10.789, 20.197], [6.716, 9.319, 19.468], [2.746, 5.432, 23.775], [2.582, 1.335, 20.043], [6.248, 3.964, 22.38], [4.297, 6.908, 17.646], [4.497, 6.723, 24.141], [0.994, 2.846, 22.673], [4.511, 9.532, 24.202], [9.113, 3.991, 19.034], [10.072, 7.726, 18.274], [6.249, 5.433, 23.769], [8.004, 9.532, 24.2], [6.255, 9.216, 22.378], [7.533, 5.839, 16.166], [8.509, 10.432, 15.538], [9.747, 6.692, 22.194], [1.351, 8.926, 18.896], [0.87, 7.857, 20.573], [9.757, 10.685, 23.771], [9.758, 9.214, 22.386], [9.514, 2.043, 18.324], [8.8, 4.777, 17.302], [10.603, 5.194, 19.528], [1.009, 9.529, 24.207], [6.516, 4.121, 15.664], [9.236, 9.122, 16.823], [4.088, 10.686, 17.355], [8.0, 2.848, 22.669], [6.257, 10.682, 23.77], [4.639, 8.778, 16.936], [1.114, 4.028, 17.186], [6.252, 1.44, 22.188], [7.995, 6.725, 24.147], [8.004, 8.099, 22.674], [4.501, 1.473, 24.143], [2.746, 3.96, 22.39], [9.753, 1.439, 22.183], [2.741, 6.688, 22.192], [5.234, 8.056, 20.043], [5.982, 6.745, 15.13], [4.431, 2.462, 20.545], [8.038, 5.419, 20.017], [0.998, 6.721, 24.152], [2.756, 10.682, 23.775], [7.931, 7.969, 20.492], [9.746, 3.967, 22.381], [3.576, 0.901, 13.974], [8.641, 7.545, 15.794], [2.716, 0.472, 15.97], [6.696, 3.05, 18.461], [3.58, 5.625, 16.384], [4.233, 3.755, 18.046], [7.425, 2.095, 16.407], [9.892, 4.4, 10.105], [1.925, 1.996, 12.196], [9.769, 10.91, 13.708], [9.33, 2.548, 14.853], [0.873, 6.031, 16.602], [6.419, 5.434, 10.358], [4.747, 4.923, 14.463], [1.064, 7.379, 14.487], [2.323, 5.61, 20.192], [0.952, 1.972, 16.605], [6.433, 9.052, 15.061], [0.427, 10.049, 17.449], [5.459, 0.771, 15.922], [5.018, 5.095, 12.126], [2.412, 4.625, 12.387], [2.38, 7.343, 18.146], [9.382, 7.169, 13.598]]}, "run_times": ["melt and quench of 2 cells with the learned potential PET-MAD, 64 runs (168 atoms): 3,001 to 10,819 s each on 4 vCPUs (AMD EPYC, Intel Xeon).", "r²SCAN relaxation, 126 runs (168 atoms): 140 to 1,086 s each on 16 vCPUs (AMD EPYC, Intel Xeon).", "HSE06 single point, 4 runs (168 atoms): 629 to 934 s each on 16 vCPUs (AMD EPYC, Intel Xeon)."]}